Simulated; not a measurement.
{"formula": "Si2ON2", "space_group": "Cmc2_1", "property": "relaxed structure and ground state", "method": {"name": "r²SCAN", "program": "dft", "in_general": "The crystal is relaxed with density functional theory in a plane-wave PAW code, using r²SCAN, a meta-GGA functional, with spin. DFT starts from a learned potential's guess (PET-MAD or PET-OMat) where that lies near the starting structure, and from the starting structure too where the guess goes far. A few collinear magnetic orders are tried wherever a moment survives, and the relaxation keeps the starting symmetry unless such an order lowers it. All this is at 0 K, for perfectly ordered crystals, without zero-point energy, spin–orbit coupling, a Hubbard U or long-range dispersion forces."}, "values": {"volume_Å3_per_atom": 11.87, "density_g_per_cm3": 2.8, "formation_energy_eV_per_atom": -1.831, "cohesive_energy_eV_per_atom": 6.18, "band_gap_eV": 5.61, "least_direct_gap_eV": 5.61, "magnetic_order": "none"}, "structure": {"cell": {"a": 8.885, "b": 5.501, "c": 4.856}, "sites": [["Si", "8b", 0.1768, 0.1506, 0], ["O", "4a", 0, 0.2108, 0.0513], ["N", "8b", 0.2183, 0.1241, 0.6552]], "relaxed_in": "r²SCAN", "starting_structure": "a measured one from the Crystallography Open Database", "before_relaxation": {"space_group": "Cmc2_1", "cell": {"a": 8.872, "b": 5.492, "c": 4.849}, "sites": [["Si", "8b", 0.1768, 0.1511, 0], ["O", "4a", 0, 0.2127, 0.0515], ["N", "8b", 0.219, 0.1229, 0.6548]]}}, "measured": ["Measured at an unlisted temperature: a = 8.872 Å, b = 5.492 Å and c = 4.849 Å (Sjöberg et al., Acta Crystallographica C, 1991; COD 2000185). The relaxed volume is 0.5% larger. In the measured cell, the relaxed fractional coordinates put every atom within 0.02 Å of its measured place."], "notes_on_the_results": {"notes": ["Relaxed Si₂ON₂: space group Cmc2_1, 10 atoms in the primitive cell, 11.87 Å³ per atom, 2.80 g/cm³", "Neighbours: Si has 1 O at 1.62 Å and 3 N (2 at 1.72 and 1 at 1.73 Å) [SiON₃ tetrahedron]. O has 2 Si at 1.62 Å (150° apart). N has 3 Si (2 at 1.72 and 1 at 1.73 Å). The shortest Si–Si distance is 2.94 Å.", "Formation energy: −1.831 eV per atom, from Si (space group Fd-3m), O₂ molecules and N₂ molecules.", "Magnetism: no moments survive from a start with parallel spins.", "Band gap (r²SCAN): 5.61 eV, direct, at Γ."]}, "run_times": {"this_calculation": ["r²SCAN single point, 2 runs (10 atoms): 6 s (300 k-points) and 7 s (72 k-points, spin-polarised) on 4 vCPUs.", "r²SCAN relaxation (10 atoms, 72 k-points, 6 steps): 13 s on 4 vCPUs (Intel Xeon Platinum 8259CL).", "r²SCAN single point with band energies, 2 runs (10 atoms, 72 k-points): 4 s (bands at 4 k-points) and 7 s (bands at 100 k-points) on 4 vCPUs (AMD EPYC).", "Together these used 2.5 vCPU-minutes."]}}